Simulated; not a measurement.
{"formula": "Na2Cu(CO3)(PO4)", "space_group": "P2_1/m", "property": "orbital make-up of the electronic states", "method": {"name": "r²SCAN, with Löwdin's projections of the states", "program": "our DFT code", "known_error": "In our tests on 61 crystals, our DFT code and VASP agreed within 0.05 eV on a centre and 1 point on a share nine times in ten, but another choice of orbitals often changes a share by 10 to 60% of itself, and typically moves a centre by 0.1 eV, or by 0.3 for an early metal's d and 0.7 for a metal's p."}, "notes": ["Our DFT code projects the states on free atoms' orbitals, made orthogonal by Löwdin's method, and our own script averages over energy, so counts and shares are approximate.", "A shell's centre is the mean energy of the middle 80% of its filled states, over all its element's atoms, and its marks are the means around their 10% and 90% points. Its count includes its share of the bonds, so a formally empty shell has one too.", "What a shell has below the lowest energy that is counted, as in the 2s bands of N, O and F, is left out, so its count can be short.", "Energies are from the valence-band top, and states are counted down to −12 eV. A shell may have gaps between its marks, so its centre is a mean and needn't be a level. Weight in a distant band can pull a mark far out, and the centre too.", "The shares of the highest filled and the lowest empty state are means over any states that are degenerate with them. Those within 0.3 eV can differ, since a flatter band nearby can outweigh that state.", "The rest of the states lies in shells that aren't named, such as most elements' outer s, or in no orbital, as between the atoms. Most metals' empty p shells aren't projected on, so their neighbours' counts and shares take in part of that weight.", "The remaining notes are on the crystal's structure and ground state.", "r²SCAN can choose the wrong magnetic order, or give one to a crystal that really has none."], "caution": "The crystal's structure or ground state is in some doubt; see the notes after the results.", "structure": {"cell": {"a": 5.103, "b": 6.376, "c": 8.891, "beta": 91.3}, "sites": [["Na", "4f", 0.2398, 0.0111, 0.2586], ["Cu", "2e", 0.2134, 0.25, 0.8544], ["C", "2e", 0.2737, 0.25, 0.5806], ["P", "2e", 0.7112, 0.25, 0.0748], ["O", "2e", 0.0455, 0.25, 0.6408], ["O", "2e", 0.3088, 0.25, 0.4431], ["O", "2e", 0.408, 0.25, 0.0516], ["O", "2e", 0.465, 0.25, 0.6799], ["O", "2e", 0.839, 0.25, 0.9205], ["O", "4f", 0.2032, 0.5586, 0.8305]], "relaxed_in": "r²SCAN", "starting_structure": "a calculated one from the Materials Project"}, "values": {"filled_shells": {"Cu 3d": {"electrons_per_atom": 9.0, "centre_eV": -2.94, "lower_mark_eV": -5.3, "upper_mark_eV": -1.1}, "C 2p": {"electrons_per_atom": 1.3, "centre_eV": -5.83, "lower_mark_eV": -6.6, "upper_mark_eV": -4.5}, "P 3p": {"electrons_per_atom": 1.0, "centre_eV": -4.95, "lower_mark_eV": -6.2, "upper_mark_eV": -2.4}, "O 2p": {"electrons_per_atom": 4.9, "centre_eV": -2.93, "lower_mark_eV": -6.7, "upper_mark_eV": -0.5}}, "shares_within_0.3_eV_of_the_valence_band_top_percent": {"O 2p": 88, "Cu 3d": 10, "the rest": 2}, "shares_within_0.3_eV_of_the_conduction_band_bottom_percent": {"O 2p": 51, "Cu 3d": 44, "P 3p": 1, "the rest": 4}, "shares_of_the_highest_filled_state_percent": {"O 2p": 85, "Cu 3d": 13, "the rest": 2}, "shares_of_the_lowest_empty_state_percent": {"Cu 3d": 50, "O 2p": 44, "P 3p": 1, "the rest": 5}}, "ground_state": {"method": "r²SCAN", "program": "our DFT code", "energy_above_hull_meV_per_atom": 7, "magnetic_order": "antiferromagnetic"}, "notes_on_the_results": {"notes": ["The remaining notes are on the crystal's structure and ground state.", "Without a U, the gap in r²SCAN of a compound with moments on an open d shell can be several times too narrow."]}, "run_times": {"this_property": ["Our DFT code, r²SCAN single point with density of states (48 atoms, 45 k-points, 385-point k-mesh for the density of states, spin-polarised): 14 min on 16 vCPUs (Intel Xeon)."]}}